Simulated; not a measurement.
{"formula": "WFeCo2", "space_group": "P4/mmm", "property": "orbital make-up of the electronic states", "method": {"name": "r²SCAN, with Löwdin's projections of the states", "program": "our DFT code", "known_error": "In our tests on 61 crystals, our DFT code and VASP agreed within 0.05 eV on a centre and 1 point on a share nine times in ten, but another choice of orbitals often changes a share by 10 to 60% of itself, and typically moves a centre by 0.1 eV, or by 0.3 for an early metal's d and 0.7 for a metal's p."}, "notes": ["Our DFT code projects the states on free atoms' orbitals, made orthogonal by Löwdin's method, and our own script averages over energy, so counts and shares are approximate.", "A shell's centre is the mean energy of the middle 80% of its filled states, over all its element's atoms, and its marks are the means around their 10% and 90% points. Its count includes its share of the bonds, so a formally empty shell has one too.", "Energies are from the Fermi level, and states are counted down to −12 eV, or −17 for W 5d. A shell may have gaps between its marks, so its centre is a mean and needn't be a level. Weight in a distant band can pull a mark far out, and the centre too.", "Densities of states are of both spins, and are converged to about 5%, except beside narrow peaks and in dips. Those at the Fermi level are averaged over about 0.1 eV, so beside a steep edge they take in its tail.", "The rest of the states lies in shells that aren't named, such as most elements' outer s, or in no orbital, as between the atoms. Most metals' empty p shells aren't projected on, so their neighbours' counts and shares take in part of that weight.", "These states are calculated without spin–orbit coupling, which would split W 5d.", "The remaining notes are on the crystal's structure and ground state.", "r²SCAN puts the magnetic metals Cr, Fe and Co too low in energy beside many of their compounds, so one that has been made can seem unstable, most of all where that element is among its competing phases.", "r²SCAN can give a metal moments that are too large, or that the real one lacks, and can choose the wrong order."], "values": {"filled_shells": {"W 5d": {"electrons_per_atom": 5.0, "centre_eV": -3.84, "lower_mark_eV": -5.7, "upper_mark_eV": -1.5}, "Fe 3d": {"electrons_per_atom": 6.8, "centre_eV": -2.95, "lower_mark_eV": -5.0, "upper_mark_eV": -0.9}, "Co 3d": {"electrons_per_atom": 7.9, "centre_eV": -2.25, "lower_mark_eV": -4.5, "upper_mark_eV": -0.8}}, "states_at_the_fermi_level_per_eV_per_atom": 0.31, "mean_states_per_eV_per_atom_in_ranges_from_the_fermi_level": {"−1.5 to 0 eV": 1.15, "−0.3 to 0 eV": 0.36, "0 to 0.3 eV": 0.39, "0 to 1.5 eV": 1.17}, "shares_at_the_fermi_level_percent": {"Co 3d": 46, "Fe 3d": 28, "W 5d": 19, "the rest": 7}, "states_at_the_fermi_level_per_eV_per_atom_of_its_element": {"W 5d": 0.24, "Fe 3d": 0.35, "Co 3d": 0.29}}, "structure": {"cell": {"a": 3.624, "c": 3.535}, "sites": [["W", "1a", 0, 0, 0], ["Fe", "1c", 0.5, 0.5, 0], ["Co", "2e", 0, 0.5, 0.5]], "relaxed_in": "r²SCAN", "starting_structure": "a calculated one from the Alexandria database"}, "ground_state": {"method": "r²SCAN", "program": "our DFT code", "energy_above_hull_meV_per_atom": 296, "magnetic_order": "ferromagnetic"}, "notes_on_the_results": {"notes": ["Within 1.5 eV of the Fermi level the density of states, per eV and atom and averaged over about 0.1 eV, is highest (1.90) at the lower end of that range. Within 1.5 eV of the Fermi level it is lowest (0.31) at the Fermi level."]}, "run_times": {"this_property": ["Our DFT code, r²SCAN single point with density of states (4 atoms, 10×10×10 k-mesh, 6,156-point k-mesh for the density of states, spin-polarised): 2.0 min on 4 vCPUs (Intel Xeon)."]}}